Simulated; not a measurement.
{"formula": "Pt2Al", "space_group": "Pnma", "property": "vacancy", "of": {"defect": "Al vacancy", "charge": 0}, "method": {"name": "r²SCAN supercell, relaxed in a fixed cell", "program": "dft", "known_error": "In 25 pure metals the vacancy's energy was 0.3 eV from the measured one on average and up to 1.1 eV off; no alloy or metallic compound was checked, and of magnetic compounds only two oxides, whose O vacancies were 0.3 and 0.9 eV too high."}, "notes": ["It is in a supercell of 48 atoms that repeats every 9.6 Å.", "In the compound the chemical potential of Al is at most its element's, and wherever it is lower, the vacancy costs less by as much.", "The values leave out spin–orbit coupling."], "values": {"formation_energy_with_its_atom_put_in_its_element_eV": 3.22, "the_same_with_no_atom_moved_eV": 3.36, "element_as": "fcc Al (space group Fm-3m)", "change_of_net_moment_muB": 0.0}, "structure": {"cell": {"a": 5.419, "b": 4.07, "c": 7.94}, "sites": [["Pt", "4c", 0.0455, 0.25, 0.2092], ["Pt", "4c", 0.1594, 0.25, 0.5684], ["Al", "4c", 0.1893, 0.25, 0.8962]], "relaxed_in": "r²SCAN", "starting_structure": "a calculated one from the Materials Project"}, "ground_state": {"method": "r²SCAN", "program": "dft", "energy_above_hull_meV_per_atom": 0, "magnetic_order": "none"}, "notes_on_the_results": {"notes": ["Relaxing moves the nearest atoms: 10 Pt by 0.03 Å inwards on average.", "A learned potential (PET-OMat) gave DFT its first guess, and found no other low minimum by pushing the atoms around this vacancy."]}, "run_times": {"this_property": ["The learned potential PET-OMat, relaxations of a supercell with a vacancy (47 atoms, 1 defect position): 24 s on 16 vCPUs (AMD EPYC).", "r²SCAN relaxation in a fixed cell, 2 runs (3×3×3 k-mesh): 1.9 min (47 atoms, 3 steps) and 4.3 min (48 atoms, 4 steps) on 16 vCPUs (AMD EPYC).", "r²SCAN single point, 5 runs: from 14 s (12 atoms, 864 k-points) to 4.7 min (47 atoms, 6×6×6 k-mesh) on 16 vCPUs, summing to 9.8 min.", "r²SCAN single point (12 atoms, 108 k-points): 5 s on 4 vCPUs (AMD EPYC).", "Together these used 4.4 vCPU-hours.", "Its runs, timed or not, include those on the perfect crystal, but not any shared ones behind its element's energy."]}}